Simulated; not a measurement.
{"material": "amorphous Si₉₁Mg₉ oxide", "family": "silicate glasses and oxynitrides", "design": {"base": "Si", "second": "Mg", "second_percent": 9, "third": null, "third_percent": 0, "fourth": null, "fourth_percent": 0, "nitrogen": 0}, "nominal_atomic_percent": {"Mg": 3.09, "O": 65.64, "Si": 31.27}, "method": "One cell of this glass, which learned potentials quenched from the melt and DFT then relaxed. One cell's values scatter about the glass's. Springs kept the hot anions from pairing. So fast a quench leaves more disorder than a real glass has, and the composition may really crystallise or unmix. VASP then calculated the cells in r²SCAN+rVV10 at one k-point, without spin. A cell counts as relaxed if no force is over 0.15 eV/Å. A learned potential proposes how the ions follow a strain or a field, and directions in which it slides are pinned. That can leave one cell's modulus a fifth too high. The moduli are Voigt's averages, an upper bound. Neighbours are counted within 1.32 times the cation's usual distance to its three nearest anions, and their means are over the cations. The mean bond length averages each kind of bond's median. The formation energy is from the elements' crystals and molecules, whose runs had their own cutoff and k-meshes, with no correction. The electrons' responses are plain r²SCAN's. The spectrum is of independent electrons on a finer mesh, with the empty bands raised by HSE06's shift. Tauc's line is fitted where α is 30,000 to 200,000 per cm, and no gap is given where it ends well below the cells' lowest transitions. The index is at 633 nm, from ε∞ in a finite field, with that spectrum's dispersion.", "check_against_measurements": {"summary": "Against measurements on dense films and bulk glasses of oxides and oxynitrides, this method's mean error, and its root-mean-square error in a change, were: density 1% low and 5% (45 cases); Young's modulus 18% low and 21% (29 cases); index 1% high and 3% (34 cases); dielectric constant κ 3% low and 37% (76 cases); Tauc gap 13% low and 23% (31 cases, and 1 with no value). Over amorphous materials of all sorts, they were 1% high and 2% for 50 bond lengths, and 1% high and 13% for 53 coordination numbers. No formation energy or thermal conductivity was compared.", "properties": {"density": {"bar": "met", "least_change_taken_as_resolved": "12%"}, "Young's modulus": {"bar": "missed, with an error in a change of 21% (23% among films), against a bar of 11% and 64% for predicting no change", "least_change_taken_as_resolved": "26%"}, "refractive index": {"bar": "missed, with an error in a change of 4.1% among films, against a bar of 3.5% and 19% for predicting no change", "least_change_taken_as_resolved": "7%"}, "dielectric constant κ": {"bar": "missed, with an error in a change of 37% (45% among films), against a bar of 15% and 90% for predicting no change", "least_change_taken_as_resolved": "57%"}, "Tauc gap": {"bar": "missed, with an error in a change of 23%, against a bar of 9% and 39% for predicting no change", "least_change_taken_as_resolved": "26%"}, "mean bond length": {"bar": "missed, with an error in a change of 2.7% among films, against a bar of 2% and 22% for predicting no change", "least_change_taken_as_resolved": "4%"}, "mean coordination number": {"bar": "missed, with an error in a change of 13% (15% among films), against a bar of 10% and 69% for predicting no change", "least_change_taken_as_resolved": "17%"}}}, "atoms_in_the_cell": {"Mg": 3, "O": 65, "Si": 31}, "density_g_per_cm3": 2.326, "youngs_modulus_gpa": 68.538, "mean_coordination": 4.029, "mean_bond_length_angstrom": 1.664, "formation_energy_ev_per_atom": -2.949, "static_dielectric_constant": 4.402, "refractive_index": 1.49, "tauc_gap_ev": 7.164, "bulk_modulus_gpa": 40.291, "shear_modulus_gpa": 28.17, "electronic_dielectric_constant": 2.195, "hse06_gap_between_levels_at_gamma_ev": 5.756, "failures": [], "structure_from_the_learned_potential": {"cubic_cell_side_angstrom": 11.255, "positions_angstrom": {"Mg": [[7.788, 4.5, 5.231], [10.162, 2.316, 1.146], [6.906, 10.599, 5.424]], "O": [[9.436, 10.534, 0.042], [7.186, 1.919, 2.962], [2.749, 11.076, 5.238], [10.642, 7.605, 3.666], [1.608, 4.132, 9.336], [6.698, 4.559, 1.474], [6.096, 5.595, 3.938], [6.766, 4.189, 10.169], [0.822, 0.326, 0.666], [0.106, 5.448, 7.599], [7.195, 11.101, 1.313], [6.491, 7.74, 6.415], [1.645, 0.364, 3.056], [2.167, 0.885, 9.679], [7.433, 8.838, 0.2], [9.166, 3.009, 4.325], [5.857, 2.175, 0.67], [8.463, 5.229, 3.327], [8.597, 6.027, 10.592], [0.406, 9.41, 2.107], [0.91, 0.372, 7.493], [4.933, 9.658, 5.669], [11.08, 5.266, 10.856], [6.883, 6.037, 8.402], [9.532, 1.052, 7.097], [4.181, 8.21, 7.644], [10.984, 8.095, 7.259], [2.589, 2.345, 4.762], [1.374, 6.009, 3.023], [2.204, 4.866, 0.708], [3.436, 8.303, 10.197], [4.92, 8.489, 1.061], [9.025, 9.271, 2.283], [9.627, 1.107, 2.496], [1.141, 6.806, 5.547], [10.746, 5.058, 4.484], [2.181, 4.114, 6.766], [6.959, 7.091, 2.017], [8.262, 0.608, 9.318], [8.283, 0.371, 4.717], [3.84, 4.592, 4.883], [5.358, 0.771, 5.621], [8.516, 7.968, 8.074], [10.262, 7.296, 1.086], [8.409, 5.934, 6.258], [2.034, 9.637, 8.604], [3.665, 0.064, 7.601], [10.097, 9.992, 8.824], [0.308, 1.204, 5.244], [10.731, 1.064, 9.915], [10.518, 7.615, 9.783], [6.451, 3.242, 5.309], [1.99, 7.08, 8.153], [0.757, 2.753, 0.024], [3.905, 5.893, 2.63], [10.454, 3.944, 2.045], [4.357, 2.763, 6.784], [2.775, 9.974, 1.123], [6.914, 1.863, 7.486], [7.457, 10.54, 7.19], [2.444, 7.419, 1.123], [4.295, 7.157, 5.08], [6.073, 6.686, 10.791], [0.071, 2.824, 7.488], [8.188, 2.462, 0.559]], "Si": [[7.058, 5.61, 2.626], [8.645, 1.503, 3.695], [6.837, 3.444, 0.316], [6.322, 7.778, 0.692], [4.5, 5.829, 4.147], [1.124, 4.325, 10.876], [7.121, 1.434, 1.45], [4.125, 11.053, 6.067], [9.816, 4.244, 3.432], [0.915, 1.247, 10.625], [5.848, 2.24, 6.321], [3.39, 8.58, 0.542], [0.979, 4.104, 7.822], [4.948, 8.102, 6.232], [0.744, 6.86, 7.124], [8.291, 9.952, 1.007], [10.1, 6.551, 10.912], [10.404, 8.401, 2.277], [7.644, 6.89, 7.228], [2.203, 11.208, 8.324], [1.772, 0.949, 4.564], [2.473, 5.996, 1.864], [2.926, 8.291, 8.666], [7.115, 5.77, 9.952], [8.019, 0.662, 7.687], [1.427, 10.614, 1.801], [0.342, 6.398, 4.196], [9.601, 11.148, 9.818], [11.073, 1.365, 6.813], [9.987, 8.428, 8.481], [3.253, 3.424, 5.798]]}}, "structure_relaxed_by_dft": {"cubic_cell_side_angstrom": 11.229, "positions_angstrom": {"Mg": [[7.824, 4.477, 5.24], [10.139, 2.299, 1.123], [6.892, 10.554, 5.403]], "O": [[9.419, 10.515, 0.049], [7.172, 1.9, 2.976], [2.734, 11.048, 5.213], [10.616, 7.576, 3.675], [1.591, 4.114, 9.308], [6.702, 4.545, 1.477], [6.09, 5.574, 3.936], [6.729, 4.169, 10.139], [0.812, 0.313, 0.648], [0.086, 5.449, 7.585], [7.165, 11.062, 1.316], [6.482, 7.725, 6.384], [1.634, 0.375, 3.035], [2.168, 0.898, 9.648], [7.429, 8.806, 0.189], [9.164, 2.983, 4.322], [5.826, 2.168, 0.692], [8.467, 5.205, 3.331], [8.566, 6.004, 10.569], [0.405, 9.378, 2.101], [0.909, 0.381, 7.468], [4.92, 9.638, 5.634], [11.049, 5.254, 10.835], [6.856, 6.039, 8.379], [9.492, 1.037, 7.097], [4.171, 8.197, 7.615], [10.97, 8.097, 7.239], [2.56, 2.342, 4.752], [1.384, 5.999, 3.012], [2.213, 4.849, 0.701], [3.464, 8.298, 10.173], [4.921, 8.479, 1.088], [8.996, 9.246, 2.293], [9.595, 1.092, 2.473], [1.16, 6.792, 5.541], [10.751, 5.023, 4.482], [2.163, 4.12, 6.746], [6.962, 7.073, 2.022], [8.221, 0.608, 9.312], [8.286, 0.35, 4.723], [3.81, 4.584, 4.846], [5.349, 0.779, 5.59], [8.496, 7.968, 8.061], [10.228, 7.27, 1.096], [8.418, 5.93, 6.256], [2.033, 9.618, 8.586], [3.661, 0.074, 7.57], [10.08, 9.988, 8.804], [0.28, 1.191, 5.221], [10.695, 1.087, 9.895], [10.495, 7.607, 9.765], [6.452, 3.252, 5.297], [1.988, 7.059, 8.156], [0.758, 2.748, 0.032], [3.918, 5.888, 2.601], [10.444, 3.919, 2.03], [4.34, 2.772, 6.758], [2.776, 9.959, 1.126], [6.878, 1.864, 7.476], [7.398, 10.51, 7.188], [2.438, 7.406, 1.102], [4.283, 7.144, 5.053], [6.04, 6.658, 10.781], [0.045, 2.824, 7.455], [8.161, 2.445, 0.554]], "Si": [[7.061, 5.592, 2.634], [8.635, 1.481, 3.694], [6.809, 3.429, 0.316], [6.313, 7.757, 0.698], [4.494, 5.814, 4.125], [1.12, 4.315, 10.851], [7.094, 1.421, 1.46], [4.117, 11.032, 6.034], [9.819, 4.215, 3.425], [0.915, 1.251, 10.595], [5.83, 2.245, 6.297], [3.397, 8.57, 0.545], [0.956, 4.1, 7.797], [4.938, 8.086, 6.205], [0.749, 6.852, 7.114], [8.274, 9.924, 1.008], [10.069, 6.538, 10.89], [10.375, 8.374, 2.288], [7.632, 6.888, 7.211], [2.202, 11.188, 8.299], [1.748, 0.946, 4.545], [2.478, 5.987, 1.848], [2.929, 8.273, 8.653], [7.084, 5.752, 9.928], [7.974, 0.657, 7.681], [1.417, 10.587, 1.79], [0.357, 6.376, 4.194], [9.572, 11.137, 9.802], [11.026, 1.357, 6.791], [9.97, 8.424, 8.462], [3.229, 3.427, 5.775]]}}, "run_times": ["melt and quench on the learned potential PET-MAD-S 1.6, 3 runs (99 atoms): 3,686 to 6,703 s each on 4 vCPUs (AMD EPYC, Intel Xeon).", "r²SCAN+rVV10 relaxation in VASP, 6 runs (99 atoms): 235 to 342 s each on 16 vCPUs (AMD EPYC, Intel Xeon).", "r²SCAN response to a field in VASP, 4 runs (99 atoms): 782 to 1,574 s each on 16 vCPUs (AMD EPYC, Intel Xeon).", "r²SCAN+rVV10 force constants in VASP, 4 runs (99 atoms): 446 to 875 s each on 16 vCPUs (AMD EPYC, Intel Xeon).", "r²SCAN+rVV10 elastic constants in VASP, 6 runs (99 atoms): 405 to 844 s each on 16 vCPUs (AMD EPYC, Intel Xeon).", "HSE06 levels in VASP, 4 runs (99 atoms): 158 to 330 s each on 16 vCPUs (AMD EPYC, Intel Xeon).", "r²SCAN optical spectrum in VASP, 4 runs (99 atoms): 366 to 507 s each on 16 vCPUs (AMD EPYC, Intel Xeon).", "melt and quench on the learned potential PET-MAD-S 1.6 (with VASP's single points, to correct its pressure), 3 runs (99 atoms): 7,335 to 9,471 s each on 4 vCPUs (AMD EPYC).", "r²SCAN response to a field in VASP (again, by damped steps, as the Born charges had missed their sum rule), 2 runs (99 atoms): 947 to 1,035 s each on 16 vCPUs (Intel Xeon)."]}